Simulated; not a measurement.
{"formula": "Ti5Te4", "space_group": "I4/m", "property": "lattice thermal conductivity", "of": {"temperature_K": 300}, "method": {"name": "the phonons' Boltzmann equation with three-phonon, four-phonon and isotope scattering but none by electrons or spins, and wave-like tunnelling between branches, on forces from r²SCAN", "program": "The DFT code, phono3py 4.13 and FourPhonon 1.3, with our own scripts for the force constants", "known_error": "In our test on six metals, against the lattice's part in published calculations that have the electrons' scattering, three came within 15% and three were about 2 to 4 times too high, and four carbides and nitrides that we checked for their high values were 4 to 9 times too high."}, "notes": ["The conductivity is a mean over directions, for the perfect lattice as it is at 0 K, whether or not that survives to this temperature.", "The force constants were fitted to the forces in 66 randomly displaced supercells, without the long-range forces of Born charges, which need a gap.", "In r²SCAN the crystal has no gap, or one of under 0.1 eV. Heat that electrons carry, which is most of a good metal's, is left out, and so is their scattering of phonons. In our test, InAs, InSb and black phosphorus, whose calculated gaps are under 0.1 eV, came within 13% of their measured conductivities. Cu, TiC and θ-TaN came within 15% of the lattice's part in published calculations that have that scattering, but W was 4 times as high. Al was about 2 to 3.5 times as high as published even without it.", "The strongest bonds set the cubic forces' share, which says little of a loosely held atom.", "The carriers' medians are weighted by the heat that each mode carries, and that of the free path needn't be the product of the other two. These medians follow whichever modes still carry the heat, so more scattering can raise them.", "Branches are counted from the lowest at each wavevector.", "The phonons' mesh has 1,470 wavevectors, and a listed mode's share of the heat is that of all its equivalent wavevectors together. The modes nearest Γ also stand for the longer waves that the mesh misses, so their shares, and those of the lowest frequencies, depend on the mesh.", "Tunnelling between branches is in the conductivity, and is left out of the shares of the heat and of the medians. Tunnelling isn't calculated again for any figure in grains, with one isotope or without four-phonon scattering.", "The grains' walls are taken to scatter every phonon.", "The heat capacity and the diffusivity too are the vibrations' alone.", "The supercells' electrons are smeared by 0.2 eV, which weakens any anomaly that comes from the Fermi surface.", "Wavevectors q are in the reciprocal axes of the conventional cell.", "The values leave out spin–orbit coupling."], "caution": "Some of these results are doubtful; see the notes after them.", "structure": {"cell": {"a": 10.304, "c": 3.928}, "sites": [["Ti", "2a", 0, 0, 0], ["Ti", "8h", 0.3184, 0.3927, 0], ["Te", "8h", 0.0684, 0.2723, 0]], "relaxed_in": "r²SCAN", "starting_structure": "a measured one from the Crystallography Open Database"}, "values": {"conductivity_W_per_m_K": 2.8, "conductivity_by_axis_W_per_m_K": {"a": 2.7, "b": 2.7, "c": 3.1}, "isotopically_pure_conductivity_W_per_m_K": 2.9, "conductivity_in_100_nm_grains_W_per_m_K": 2.0, "lattice_thermal_diffusivity_mm2_per_s": 1.7, "isochoric_heat_capacity_MJ_per_m3_K": 1.69, "heat_carriers": {"median_free_path_nm": 30, "median_speed_km_per_s": 2.2, "median_lifetime_ps": 13, "percent_of_heat_capacity_that_carries_half_the_heat": 1.4}, "frequency_below_which_heat_is_carried_cm-1": {"50%": 42, "90%": 102}, "percent_of_heat_by_frequency_cm-1": {"0 to 20": 20, "20 to 40": 28, "40 to 60": 26, "60 to 80": 11, "80 to 100": 5, "100 to 120": 5, "120 to 140": 2, "over 140": 3}, "percent_of_heat_by_branch": {"1": 25, "2": 31, "3": 26, "4": 4, "5": 2, "6": 1, "7 to 27": 12}, "modes_that_carry_the_most_heat": [{"branch": 3, "at": "q = (1/7, 0, 0)", "equivalent_wavevectors": 4, "frequency_cm-1": 16, "speed_km_per_s": 3.5, "lifetime_ps": 140, "percent_of_heat": 5.7}, {"branch": 3, "at": "q = (1/7, 0, 1/15)", "equivalent_wavevectors": 8, "frequency_cm-1": 25, "speed_km_per_s": 3.5, "lifetime_ps": 30, "percent_of_heat": 2.4}, {"branch": 1, "at": "q = (1/7, 0, 0)", "equivalent_wavevectors": 4, "frequency_cm-1": 11, "speed_km_per_s": 2.4, "lifetime_ps": 120, "percent_of_heat": 2.3}, {"branch": 2, "at": "q = (1/7, 0, 0)", "equivalent_wavevectors": 4, "frequency_cm-1": 12, "speed_km_per_s": 2.9, "lifetime_ps": 77, "percent_of_heat": 2.2}, {"branch": 2, "at": "q = (1/7, 0, 1/15)", "equivalent_wavevectors": 8, "frequency_cm-1": 18, "speed_km_per_s": 2.5, "lifetime_ps": 38, "percent_of_heat": 1.6}, {"branch": 3, "at": "q = (1/7, 1/7, 1/15)", "equivalent_wavevectors": 8, "frequency_cm-1": 32, "speed_km_per_s": 3.5, "lifetime_ps": 20, "percent_of_heat": 1.4}, {"branch": 3, "at": "q = (1/7, 1/7, 0)", "equivalent_wavevectors": 4, "frequency_cm-1": 26, "speed_km_per_s": 3.7, "lifetime_ps": 33, "percent_of_heat": 1.4}, {"branch": 1, "at": "q = (2/7, 1/7, 0)", "equivalent_wavevectors": 4, "frequency_cm-1": 20, "speed_km_per_s": 3.2, "lifetime_ps": 48, "percent_of_heat": 1.2}], "heat_capacity_weighted_anharmonic_linewidth_percent_of_frequency": 2.2, "cubic_forces_at_classical_thermal_displacements_percent_of_harmonic": 19, "four_phonon_percent_of_heat_carrying_phonons_scattering": 5, "tunnelling_percent_of_conductivity": 5}, "ground_state": {"method": "r²SCAN", "program": "dft", "energy_above_hull_meV_per_atom": 0, "magnetic_order": "antiferromagnetic"}, "notes_on_the_results": {"notes": ["These force constants put the top of the spectrum at 262 cm⁻¹, where frozen waves give 276, so the fit is doubtful.", "The forces are those of its antiferromagnetic order at 0 K. Its spins then have less symmetry than the crystal, so the fit averages the force constants over their domains, and misses the harmonic forces by 4.5%. Heat that the spins carry is left out, and so is their scattering of phonons.", "The conductivity would be 5% higher without four-phonon scattering, and 1% lower in the relaxation-time approximation.", "Our own correction for the longest sound waves, which phono3py's mesh samples poorly, gives 8% of the conductivity.", "The fitted force constants give no imaginary phonon.", "Its harmonic spectrum, by frozen waves, leaves it unsettled whether any mode is imaginary. The lowest came out at 9i cm⁻¹ at q = (1/2, 0, 1/2).", "The remaining notes are on the crystal's structure and ground state.", "Its volume ends 7% larger than in the measured structure from which it began, which is beyond the usual error.", "Only some starts reach its moments, and DFT often gives such a metal moments that the real one lacks, so this one's may not be real.", "In its magnetic order, a distortion strains the crystal by up to 1.6% and shifts atoms by up to 0.07 Å, which is averaged out in the structure that is given."]}, "run_times": {"this_property": ["Drawing of randomly displaced supercells: 2 s on 4 vCPUs (AMD EPYC).", "r²SCAN single point, 62 runs (spin-polarised): from 6.2 min (54 atoms, 16 k-points) to 2.0 h (90 atoms, 12 k-points) on 16 vCPUs, summing to 32 h.", "r²SCAN single point, 8 runs (90 atoms, spin-polarised): from 12 min (16 k-points) to 41 min (24 k-points) on 32 vCPUs (AMD EPYC), summing to 2.5 h.", "phono3py and FourPhonon, phonon Boltzmann transport with three-phonon scattering and randomly sampled four-phonon processes, after a fit of force constants to given forces (9 atoms, 1,470 three-phonon q-points): 4.8 min on 16 vCPUs (AMD EPYC).", "Together these used 588 vCPU-hours."]}}